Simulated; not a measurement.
{"formula": "CaAu4As2", "space_group": "R-3m", "property": "band gap", "method": {"name": "HSE06, without phonons or spin–orbit coupling, but for the values that name the coupling", "program": "dft", "known_error": "In our tests HSE06 closed several narrow gaps, of up to 0.3 eV, and an optical one of 0.75 eV. A zero can also be false where the real crystal has a lower symmetry."}, "values": {"band_gap_eV": 0.0, "band_gap_with_spin_orbit_eV": 0.0}, "structure": {"cell": {"a": 4.524, "c": 23.719}, "sites": [["Ca", "3a", 0, 0, 0], ["Au", "6c", 0, 0, 0.1493], ["Au", "6c", 0, 0, 0.417], ["As", "6c", 0, 0, 0.26]], "relaxed_in": "r²SCAN", "starting_structure": "a guess, made by putting other elements into another crystal's structure, and relaxing or resizing it with learned potentials"}, "ground_state": {"method": "r²SCAN", "program": "dft", "energy_above_hull_meV_per_atom": 128, "band_gap_eV": 0.0, "band_gap_with_spin_orbit_eV": 0.0, "magnetic_order": "none"}, "notes_on_the_results": {"notes": ["When HSE06 is made self-consistent with spin–orbit coupling, there is still no gap."]}, "run_times": {"this_property": ["HSE06 single point with band energies (7 atoms, 108 k-points, bands at 3 k-points): 31 s on 16 vCPUs (Intel Xeon).", "r²SCAN+SOC single point with band energies (7 atoms, 242 k-points, with a search for the band edges over many further k-points): 16 s on 16 vCPUs (Intel Xeon).", "HSE06+SOC single point with band energies (7 atoms, 108 k-points, bands at 1 k-point): 4.7 min on 16 vCPUs (Intel Xeon).", "Together these used 87 vCPU-minutes."]}}